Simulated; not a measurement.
{"subject": "Diffusion of one F adatom on Al(100)", "series": ["Adatoms on Al(100), in which the adatom changes", "F adatoms on metals' fcc (100) faces, in which the substrate's metal changes"], "substrate": "The cell has Al₈₀ and one adatom, in 11.28 × 11.28 Å at 90°, and is 23.5 Å high. It was cut from the fcc crystal (a = 3.990 Å in r²SCAN+rVV10), with close-packed rows along x, and its lowest 32 atoms are held. The clean slab was relaxed in each semilocal method, also from one random shake, which found nothing lower by over 0.02 eV. No other reconstruction was tried, whatever the real face does.", "method": {"r²SCAN+rVV10": "Plane-wave PAW in the DFT code, with a cutoff of 570 eV (the middle of a smooth one), 3 × 3 k-points centred on Γ, Gaussian smearing of 0.15 eV extrapolated to zero, and a dipole correction. Sites and saddles were run without spin, unless a test of each found a lower magnetic state. Each site and saddle is converged to 0.03 eV/Å on DFT's own forces, and each saddle's DFT curvature along its path is negative or nearly zero, unless a doubt says otherwise. Forces had an SCF tolerance of 1e-6 eV an atom, which is looser than the default. Each energy had the default, and the program's search for lower electronic states.", "PBEsol": "Converged in the same way at its own lattice constant (+0.6%), with a cutoff of 510 eV. Its points began at r²SCAN+rVV10's, and it had no search of its own for other sites or paths.", "RPBE": "Converged in the same way at its own lattice constant (+1.9%), with a cutoff of 510 eV. Its points began at r²SCAN+rVV10's, and it had no search of its own for other sites or paths.", "search": "The learned potential PET-MAD-S v1.6.0, corrected to this case's 14 r²SCAN+rVV10 points, proposed the structures. From 4 unlike places it found 2 sites and traced 3 paths between sites. Exchange with the surface's atoms isn't covered. Every energy here is DFT's, but which sites a saddle joins, and the stability of each point in other directions, rest on that corrected potential.", "left_out": "The energies have no zero-point or thermal part, and no spin–orbit coupling. The cell is neutral, and the surface has no defects but those named."}, "known_errors": ["Against 87 measured barriers on flat faces, mostly of metals, r²SCAN+rVV10's median error is 26% (0.08 eV), more often too high than too low, which misses our mark of 20%. Between cases that share an adatom or a substrate and differ by over 0.1 eV, it has the right order in 169 of 186 pairs, with a mean error of 47% of the mean difference. The measurements have errors too, and those of different laboratories sometimes differ severalfold. On the 67 that all three have, the median errors are 25% in r²SCAN+rVV10, 26% in PBEsol and 19% in RPBE.", "Against 26 measured adsorption energies of metal atoms, nearly all on metals, r²SCAN+rVV10's median error is 26% (0.53 eV; always guessing the measured median gives 15%), and it binds too strongly in 21. That misses our mark of 10%.", "A harder search from other starts, begun on another potential, was made for 24 random cases of this sort. It changed none of 31 barriers by over 0.03 eV, and 2 more had a value in only one of the searches. Rearranged structures are only met by chance, and it met one over 0.1 eV below the usual search's lowest in 1 of those cases. In one its lowest site was 1.6 eV (20%) higher.", "In 15 random cases on flat metals, two more layers with a finer k-mesh and more vacuum changed barriers by a mean of 0.01 eV (2% of their mean size) and at most 0.03 eV, and adsorption energies by a mean of 0.04 eV (1% or less of their mean size) and at most 0.14 eV. In 1 case the larger cell gave no barrier. In one more the two cells' lowest sites were unlike structures, 2.8 eV apart.", "In 11 random cases on flat metals, a wider cell changed barriers by a mean of 0.01 eV (3% of their mean size) and at most 0.07 eV, and adsorption energies by a mean of 0.04 eV (1% of their mean size) and at most 0.11 eV. In one more the two cells' lowest sites were unlike structures, 1.1 eV apart."], "meanings": "An adsorption energy is from the clean slab and the free atom, and is negative where the atom binds. A barrier for hopping is the highest saddle on the lowest route that was found from the adatom's lowest site to a copy of it, less that site's energy. A structure counts as rearranged, and not as a site, if an atom of the slab has left its place, or if the adatom lies over 2 Å below where it would touch the slab from above (by covalent radii).", "energies_eV": {"barrier for hopping, in the easiest direction": {"r²SCAN+rVV10": 0.221, "PBEsol": 0.21, "RPBE": 0.112}, "adsorption energy": {"r²SCAN+rVV10": -5.245, "PBEsol": -5.529, "RPBE": -4.904}}, "agreement_between_methods": ["The barrier for hopping spans 0.109 eV among these 3 methods, or 60% of their mean size.", "The adsorption energy spans 0.625 eV among these 3 methods, or 12% of their mean size.", "They agree on the sign of each energy that more than one of them gives."], "rates_per_second": {"about": "At 25, 100, 250 and 400 °C, for crossing one copy of that saddle from the site that its barrier counts from, by transition-state theory with no tunnelling or recrossing. Every method takes r²SCAN+rVV10's prefactors, which treat the adatom alone, on a held slab, as a quantum harmonic oscillator. The prefactors haven't been checked against measurements, and an error of 0.1 eV in a barrier changes a rate 49-fold at 25 °C and 5.6-fold at 400 °C.", "hopping, in the easiest direction": {"prefactor": "8.2e12, 8.4e12, 8.6e12, 8.7e12 (from vibrations of 5.0, 8.0 and 10.6 THz at the site, and 3.0 and 16.3 THz across the saddle)", "note": "The barrier is under 3 kT from 250 °C in RPBE. The motion is then no longer by separate hops, and the rate is only a scale.", "r²SCAN+rVV10": "1.5e9, 8.7e9, 6.4e10, 1.9e11", "PBEsol": "2.3e9, 1.2e10, 8.2e10, 2.3e11", "RPBE": "1.1e11, 2.6e11, 7.2e11, 1.3e12", "fastest_over_slowest": "70, 30, 11, 6.5"}}, "routes_in_r²SCAN+rVV10": {"barrier for hopping, in the easiest direction": "Routes of this height span the whole plane. On the corrected potential one of them has 2 moves, of 1.5 and 1.5 Å, and advances by (-2.8, 0.0) Å."}, "sites_and_saddles_in_r²SCAN+rVV10": {"lowest site": {"place": "a bridge", "nearest_neighbours_A": "2 Al at 1.86", "height_over_the_clean_slab's_outermost_atom_A": 1.23, "most_displaced_atom_of_the_slab": "Al, by 0.08 Å", "adatom's_Hirshfeld_moment_muB": 0.0, "change_in_the_work_function_eV": 0.0, "atoms_around_the_adatom_A": "F 0.00 0.00 0.00; Al 1.45 0.00 -1.16; Al -1.46 0.00 -1.16; Al 1.42 -2.86 -1.26; Al 1.42 2.86 -1.26; Al -1.44 -2.85 -1.26; Al -1.44 2.86 -1.26; Al -0.01 -1.40 -3.23; Al -0.01 1.40 -3.23"}, "saddle of the hop": {"energy_over_the_lowest_site_eV": 0.221, "place": "0.7 Å from a bridge", "nearest_neighbours_A": "1 Al at 1.70", "height_over_the_clean_slab's_outermost_atom_A": 1.54, "most_displaced_atom_of_the_slab": "Al, by 0.13 Å", "adatom's_Hirshfeld_moment_muB": 0.0, "change_in_the_work_function_eV": 0.18, "adatom's_rough_share_of_the_motion_along_the_path": 0.91, "atoms_around_the_adatom_A": "F 0.00 0.00 0.00; Al 0.82 0.00 -1.48; Al -2.21 0.00 -1.53; Al 0.72 -2.90 -1.58; Al 0.72 2.90 -1.58; Al -2.12 -2.81 -1.54; Al -2.12 2.81 -1.54; Al -0.70 -1.39 -3.53; Al -0.70 1.40 -3.53; Al 3.57 0.00 -1.55"}, "other site 1": {"energy_over_the_lowest_site_eV": 0.201, "place": "the site atop an atom", "nearest_neighbours_A": "1 Al at 1.68", "height_over_the_clean_slab's_outermost_atom_A": 1.75, "most_displaced_atom_of_the_slab": "Al, by 0.09 Å", "adatom's_Hirshfeld_moment_muB": 0.0, "change_in_the_work_function_eV": 0.28, "atoms_around_the_adatom_A": "F 0.00 0.00 0.00; Al 0.01 0.01 -1.68; Al -2.90 0.00 -1.78; Al 0.01 -2.90 -1.78; Al 0.01 2.91 -1.78; Al 2.91 0.00 -1.78"}}, "clean_surface": {"work_function_eV": {"r²SCAN+rVV10": 4.42, "PBEsol": 4.35, "RPBE": 4.24}}, "free_atom": {"moment_muB": {"r²SCAN+rVV10": 1.0, "PBEsol": 1.0, "RPBE": 1.0}}, "run_times": ["r²SCAN+rVV10 relaxation of a bulk metal in the DFT code (1 atoms): 7 s on 8 vCPUs (AMD EPYC).", "r²SCAN+rVV10 relaxation of a clean slab (80 atoms): 103 s on 16 vCPUs (AMD EPYC).", "search for sites and paths on the learned potential PET-MAD-S v1.6.0 (81 atoms): 110 s on 8 vCPUs (AMD EPYC).", "r²SCAN+rVV10 single points that steer the search in the DFT code, 2 runs (81 atoms): 89 to 107 s each on 16 vCPUs (AMD EPYC 9755, Intel Xeon).", "search for sites and paths on the learned potential PET-MAD-S v1.6.0, corrected to the DFT points so far, 4 runs (81 atoms): 137 to 198 s each on 8 vCPUs (AMD EPYC, Intel Xeon).", "r²SCAN+rVV10 points that settle a minimum, and its search for lower states, in the DFT code, 2 runs (81 atoms): 136 to 275 s each on 16 vCPUs (AMD EPYC, Intel Xeon).", "r²SCAN+rVV10 points that settle a saddle, and its search for lower states, in the DFT code, 2 runs (81 atoms): 305 to 399 s each on 16 vCPUs (Intel Xeon).", "r²SCAN+rVV10 single point of a clean slab, with the search for lower states, in the DFT code (80 atoms): 445 s on 16 vCPUs (Intel Xeon).", "r²SCAN+rVV10 states of a free atom in the DFT code (1 atoms): 36 s on 8 vCPUs (AMD EPYC).", "r²SCAN+rVV10 single points for the adatom's vibrations in the DFT code, 2 runs (81 atoms): 142 to 653 s each on 16 vCPUs (AMD EPYC, Intel Xeon).", "PBEsol relaxation of a bulk metal in the DFT code (1 atoms): 5 s on 8 vCPUs (AMD EPYC).", "PBEsol relaxation of a clean slab, 2 runs (80 atoms): 9 to 56 s each on 16 vCPUs (AMD EPYC).", "PBEsol single point of a clean slab, with the search for lower states, in the DFT code (80 atoms): 217 s on 16 vCPUs (AMD EPYC 9755).", "PBEsol states of a free atom in the DFT code (1 atoms): 11 s on 8 vCPUs (AMD EPYC).", "PBEsol points that settle a minimum, and its search for lower states, in the DFT code, 2 runs (81 atoms): 94 to 240 s each on 16 vCPUs (AMD EPYC).", "PBEsol points that settle a saddle, and its search for lower states, in the DFT code (81 atoms): 186 s on 16 vCPUs (Intel Xeon).", "RPBE relaxation of a bulk metal in the DFT code (1 atoms): 6 s on 8 vCPUs (AMD EPYC).", "RPBE relaxation of a clean slab, 2 runs (80 atoms): 12 to 65 s each on 16 vCPUs (AMD EPYC).", "RPBE single point of a clean slab, with the search for lower states, in the DFT code (80 atoms): 204 s on 16 vCPUs (AMD EPYC 9755).", "RPBE states of a free atom in the DFT code (1 atoms): 22 s on 8 vCPUs (AMD EPYC 9755).", "RPBE points that settle a minimum, and its search for lower states, in the DFT code, 2 runs (81 atoms): 102 to 358 s each on 16 vCPUs (AMD EPYC, Intel Xeon).", "RPBE points that settle a saddle, and its search for lower states, in the DFT code (81 atoms): 262 s on 16 vCPUs (Intel Xeon)."]}